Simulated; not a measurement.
{"formula": "YSc6Te8", "space_group": "Fm-3m", "property": "orbital make-up of the electronic states", "method": {"name": "r²SCAN+rVV10, with Löwdin's projections of the states", "program": "our DFT code", "known_error": "In our tests on 61 crystals, our DFT code and VASP agreed within 0.05 eV on a centre and 1 point on a share nine times in ten, but another choice of orbitals often changes a share by 10 to 60% of itself, and typically moves a centre by 0.1 eV, or by 0.3 for an early metal's d and 0.7 for a metal's p."}, "notes": ["Our DFT code projects the states on free atoms' orbitals, made orthogonal by Löwdin's method, and our own script averages over energy, so counts and shares are approximate.", "A shell's centre is the mean energy of the middle 80% of its filled states, over all its element's atoms, and its marks are the means around their 10% and 90% points. Its count includes its share of the bonds, so a formally empty shell has one too.", "Energies are from the Fermi level, and states are counted down to −17 eV. A shell may have gaps between its marks, so its centre is a mean and needn't be a level. Weight in a distant band can pull a mark far out, and the centre too.", "Densities of states are of both spins, and are converged to about 5%, except beside narrow peaks and in dips. Those at the Fermi level are averaged over about 0.1 eV, so beside a steep edge they take in its tail.", "The rest of the states lies in shells that aren't named, such as most elements' outer s, or in no orbital, as between the atoms. Most metals' empty p shells aren't projected on, so their neighbours' counts and shares take in part of that weight.", "The d shells of Y and Sc are wide enough to take in part of the neighbours' states, so their weight in the filled states and at the Fermi level can be too high.", "These states are calculated without spin–orbit coupling, which would split Te 5p."], "caution": "The crystal's structure or ground state is in some doubt; see the notes after the results.", "structure": {"cell": {"a": 11.717}, "sites": [["Y", "4a", 0, 0, 0], ["Sc", "24d", 0, 0.25, 0.25], ["Te", "8c", 0.25, 0.25, 0.25], ["Te", "24e", 0.2609, 0, 0]], "relaxed_in": "r²SCAN+rVV10", "starting_structure": "a calculated one from the Alexandria database"}, "values": {"filled_shells": {"Y 4d": {"electrons_per_atom": 2.1, "centre_eV": null, "lower_mark_eV": null, "upper_mark_eV": -0.4}, "Sc 3d": {"electrons_per_atom": 1.9, "centre_eV": -2.94, "lower_mark_eV": null, "upper_mark_eV": -0.2}, "Te 5s": {"electrons_per_atom": 1.7, "centre_eV": -12.52, "lower_mark_eV": -13.2, "upper_mark_eV": -11.5}, "Te 5p": {"electrons_per_atom": 4.6, "centre_eV": -4.18, "lower_mark_eV": -5.7, "upper_mark_eV": -2.7}}, "states_at_the_fermi_level_per_eV_per_atom": 0.54, "mean_states_per_eV_per_atom_in_ranges_from_the_fermi_level": {"−1.5 to 0 eV": 0.22, "−0.3 to 0 eV": 0.47, "0 to 0.3 eV": 0.71, "0 to 1.5 eV": 1.65}, "shares_at_the_fermi_level_percent": {"Sc 3d": 77, "Y 4d": 10, "Te 5p": 6, "the rest": 6}, "states_at_the_fermi_level_per_eV_per_atom_of_its_element": {"Y 4d": 0.8, "Sc 3d": 1.04, "Te 5s": 0.005, "Te 5p": 0.064}}, "ground_state": {"method": "r²SCAN+rVV10", "program": "our DFT code", "energy_above_hull_meV_per_atom": 47, "magnetic_order": "none", "kind_of_order_is_decided_in_this_method": false}, "notes_on_the_results": {"notes": ["Part of Y 4d lies far down, among the s bands, which pull its lower mark down to −10.1 eV, and can pull its centre too, which comes out at −3.70 eV, so neither is given as a value.", "Part of Sc 3d lies far down, among the s bands, which pull its lower mark down to −7.5 eV, so that isn't given as a value.", "Within 1.5 eV of the Fermi level the density of states, per eV and atom and averaged over about 0.1 eV, is highest (3.03) at +1.25 eV. Unaveraged, it is under 0.002, as in a gap or a very light band, from about −1.56 to −1.36 eV.", "The remaining notes are on the crystal's structure and ground state.", "The magnetic order is undecided, since the lowest states are too close to rank with confidence."]}, "run_times": {"this_property": ["Our DFT code, r²SCAN+rVV10 single point with density of states (15 atoms, 6×6×6 k-mesh, 10×10×10 k-mesh for the density of states): 23 s on 16 vCPUs (AMD EPYC)."]}}